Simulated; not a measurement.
{"formula": "ZnTaO3F", "space_group": "P-1", "property": "point defect", "of": {"defect": "W on Ta's site"}, "method": {"name": "r²SCAN supercell at one k-point, searched from several starting structures in PBEsol, relaxed in VASP, given its energies by single points in our DFT code, corrected for its size, and set against HSE06's band edges", "program": "VASP 6.6.1 for the supercells' structures, with our DFT code for their energies, our DFT code for the band edges and the permittivity, and pydefect 0.10.1 for the correction", "known_error": "Twenty donors' levels were 0.15 eV from measured ones on average, but the seven deeper than 0.1 eV were 0.4 off and the worst 1.4; formation energies were 0.5 eV off for Schottky and Frenkel pairs, nearly all in halides, and a like calculation of neutral oxygen vacancies was 0.8 eV off. All those tests but the oxygen vacancies' had VASP's energies for the supercells, and not our DFT code's. The cells weren't relaxed again in our DFT code, which would usually change the energies only slightly. A capture's relaxation and emission peak are more sensitive to that."}, "notes": ["Charges from +1 to −3 were calculated, in a supercell of 72 atoms whose images lie 9.9 Å apart. There, at one mean-value k-point, away from Γ, VASP relaxed 23 defect structures with PBEsol, and then, with r²SCAN, the best at each charge that the defect held. A relaxation stops, often at its first step in the second functional, once it is predicted to gain under 4 meV more in the first or 8 meV in the second, and that gain is counted. One that runs out of steps may have up to 50 meV left. The size correction (after Kumagai and Oba) uses a static permittivity of 8.0 to 17.6 by axis.", "Spin–orbit coupling is left out, though it is strong in the 5d shell of W, so any level or spin that involves that shell is less sure.", "The remaining notes are on the crystal's structure and ground state.", "In a wide-gap oxide of Ti, V, Nb, Ta, Mo or W, the gap in r²SCAN is typically 0 to 15% below the measured edge of absorption, by our tests."], "caution": "Some of these results are doubtful; see the notes after them.", "structure": {"cell": {"a": 3.788, "b": 6.655, "c": 6.503, "alpha": 69.05, "beta": 88.51, "gamma": 87.3}, "sites": [["Zn", "2i", 0.1253, 0.3488, 0.2076], ["Ta", "2i", 0.2494, 0.1603, 0.7856], ["O", "2i", 0.212, 0.384, 0.9021], ["O", "2i", 0.2431, 0.3097, 0.4955], ["O", "2i", 0.2504, 0.9191, 0.1417], ["F", "2i", 0.2679, 0.8665, 0.739]], "relaxed_in": "r²SCAN", "starting_structure": "a calculated one from the Open Quantum Materials Database"}, "values": {"host_band_gap_eV": 5.98, "stable_charges": [1, 0, -1, -3], "transition_levels": [{"charges": "+1/0", "above_valence_band_eV": 4.26, "below_conduction_band_eV": 1.71}, {"charges": "0/-1", "above_valence_band_eV": 5.09, "below_conduction_band_eV": 0.89}, {"charges": "-1/-3", "above_valence_band_eV": 5.78, "below_conduction_band_eV": 0.2}], "formation_energy_with_fermi_level_at_valence_band_top_eV": {"+1": -3.38, "0": 0.88, "-1": 5.97, "-2": 11.99, "-3": 17.53}, "formation_energy_with_fermi_level_in_mid_gap_eV": -0.4, "growth_for_these_energies": {"favours_the_defect": "most", "chemical_potentials_from_elements_at_0_K_eV": {"W": -0.1, "Ta": -3.06}, "in_equilibrium_with": ["the phases into which the crystal would decompose, in its place", "solid ZnF₂ from the Materials Project", "solid ZnTa₂O₆ from the Materials Project", "solid TaO₂F from our own calculations", "solid Zn₂W₃O₈ from our own calculations", "solid ZnWO₄ from the Materials Project"]}, "unpaired_electrons": {"+1": 0, "0": 1, "-1": 2, "-3": 0}, "capture_of_a_carrier": {"charge_before": 0, "captures": "hole", "zero_phonon_line_eV": 4.26, "relaxation_energy_eV": 1.4, "mean_phonon_energy_meV": 67, "huang_rhys_factor": null, "classical_barrier_to_nonradiative_capture_eV": 1.46, "emission_peak_if_radiative_eV": 2.86, "emission_width_at_300_K_eV": 0.78}}, "ground_state": {"method": "r²SCAN", "program": "our DFT code", "energy_above_hull_meV_per_atom": 33, "magnetic_order": "none"}, "notes_on_the_results": {"notes": ["Aligned by the mean electrostatic potential, HSE06's valence-band top lies 0.87 eV below r²SCAN's, and its conduction-band bottom 0.38 eV above r²SCAN's, whose gap is 4.72 eV with the supercell's settings. These values leave out spin–orbit coupling, which narrows the ground state's gap by 0.02 eV. Unless it is said below, a deep level stays put while those edges move, so its depth changes by that edge's shift.", "The formation energies and levels are from single points in our DFT code with r²SCAN, at the same k-point, on the structures that VASP relaxed: the perfect cell's and the defect's at charges of +1, 0, −1, −2 and −3. The elements' energies are our DFT code's too, as the chemical potentials are. The structures, the spins, the orbitals that decide which states count and the relaxation that follows a capture are VASP's. So are r²SCAN's own gap and band edges above, and the energy by which the perfect crystal traps a carrier, which therefore compares only roughly with the energies here.", "The level (−1/−3) takes more than one electron at once (negative U), and there the charge −2 lies 0.24 eV higher.", "At a charge of +1, it has 4 O at 1.74 to 1.92 Å and 1 F at 2.06 Å, where Ta had 4 O at 1.79 to 1.99 Å and 1 F at 2.08 Å. At a charge of 0, with one unpaired electron and 80% of the atoms' spin on one W, it has 4 O at 1.74 to 1.99 Å and 1 F at 2.03 Å, where Ta had 4 O at 1.79 to 1.99 Å and 1 F at 2.08 Å. At a charge of −1, with two unpaired electrons and 85% of the atoms' spin on one W, it has 4 O at 1.83 to 2.10 Å and 1 F at 2.08 Å, where Ta had 4 O at 1.79 to 1.99 Å and 1 F at 2.08 Å, and one Zn atom has moved 0.7 Å towards the defect's site. At a charge of −3, it has 4 O at 1.84 to 2.18 Å and 1 F at 2.14 Å, where Ta had 5 O at 1.79 to 2.30 Å and 1 F at 2.08 Å (of which 1 O is now 2.61 Å away), and lies 0.6 Å off the site, and one O atom has moved 1.2 Å off its site.", "These energies put the crystal 33 meV per atom above its competing phases of other formulas, so it is taken as level with them, which narrows the chemical potentials' range or fixes them.", "At a charge of 0 the defect can capture a hole from the valence-band top, which frees 4.26 eV. The atoms then move, by 7.4 amu^½ Å in mass-weighted distance, and give 1.40 eV to phonons, so the emission peaks at 2.86 eV. Of that relaxation, 0.42 eV is the correction for the cell's size, mostly for the ions' polarisation beyond it. The motion and its forces are only those within the cell. By the forces that set off that motion, the phonons' mean energy is 67 meV, and so the Huang–Rhys factor is 21. That makes the band 0.72 eV wide at half its height in the cold, and 0.78 eV at 300 K. The two states' parabolas cross 1.5 eV up, which is the classical barrier to capture without light. Any error in HSE06's gap passes into these energies. Stiff modes rule the phonons' mean energy, and far softer ones the atoms' motion, so that Huang–Rhys factor can't be trusted. This isn't the light of a transition within W's own d or f shells, which wasn't calculated. The hole is taken from its band's edge, though by this method it first traps itself in this crystal, by 0.71 eV, which would lower the zero-phonon line by as much. In our tests in GaN, this method's emission peaks were 0.15 to 0.9 eV too low.", "Where W has a partly filled d or f shell, its levels are less sure, since r²SCAN misplaces such a shell. That near the conduction-band bottom, and at so high a charge, (−1/−3) may not lie in the gap at all, given the error of the correction for the cell's size.", "F₂ and O₂ are taken as no richer than at 1000 K and 1 bar, and all else is at 0 K. With the Fermi level less than 3.38 eV above the valence-band top, or less than 0.13 eV below the conduction-band bottom, its energy is below zero, so it would form until it had pushed the Fermi level back.", "The level (−1/−3) lies inside r²SCAN's own conduction band, and would leave the gap if it moved with that edge to HSE06's. By this method, the last electron at a charge of −3 is bound hardly more deeply, if at all, than one that traps itself in the perfect crystal, which gains 0.56 eV with its self-interaction avoided. So it may belong or pass to the host, and that charge may not be stable. Each charge's spin was chosen at a k-point that splits degenerate levels, and in PBEsol unless another came close there, so a higher one may be the true one. Only the nearest neighbours are listed, so longer bonds may be left out. In such a compound of Ta, HSE06's gap may be too wide as well as too narrow, and the levels' depths err with it. The edges' error also passes into the formation energies of charged states, and of those with a shallow or localised carrier."]}, "run_times": {"this_property": ["Our DFT code, r²SCAN single point (12 atoms, 54 k-points): 10 s on 4 vCPUs (AMD EPYC).", "Our DFT code, HSE06 single point with band energies (12 atoms, 45 k-points, bands at 8 k-points): 94 s on 16 vCPUs (AMD EPYC).", "Our DFT code, r²SCAN single point with band energies (12 atoms, 128 k-points, bands at 4 k-points): 14 s on 4 vCPUs (AMD EPYC).", "Our DFT code, r²SCAN DFPT Γ-point phonons, permittivity and Born charges with their ground state (12 atoms, 54 k-points, further k-points of its own for the field's response): 24 s on 16 vCPUs (AMD EPYC).", "pydefect, finite-size charge corrections, 26 runs: 2 to 3 s each on 4 vCPUs, summing to 62 s.", "Our DFT code, r²SCAN single point, 6 runs (72 atoms, 1 k-point): from 33 s to 89 s (spin-polarised, charged cell) on 4 vCPUs (Intel Xeon), summing to 5.9 min.", "Its runs, timed or not, include those on the perfect crystal, and any on an element, but not those behind its hull of competing phases."]}}